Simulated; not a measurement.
{"material": "amorphous Si₅₀Al₂₉Zr₂₁ oxide", "nominal_atomic_percent": {"Al": 10.16, "O": 64.97, "Si": 17.51, "Zr": 7.36}, "how_its_cells_were_made": "The learned potential PET-MAD-S 1.6 cooled 6 melts of about 98 atoms (starting temperature 3900 to 4000 K) at 86 to 88 K/ps, with its pressure corrected to DFT's, to 45% of their starting temperature, and then to 300 K in a few ps. VASP, in r²SCAN+rVV10 without spin, then relaxed each glass's atoms and volume at 0 K. Springs kept the hot anions from pairing. So fast a quench leaves more disorder than a real glass has, and the composition may really crystallise or unmix.", "cell": "Number 5 of 6. One cell's values scatter about the glass's.", "atoms_in_the_cell": {"Al": 10, "O": 63, "Si": 17, "Zr": 7}, "structure": {"method": "A learned potential's quench, last relaxed in r²SCAN+rVV10 by our DFT code.", "cubic_cell_side_angstrom": 10.987, "positions_angstrom": {"Al": [[9.95, 3.24, 6.61], [3.89, 0.99, 9.61], [1.01, 0.98, 7.86], [10.94, 9.55, 9.3], [2.74, 8.96, 2.78], [2.43, 2.97, 0.86], [1.49, 3.91, 7.1], [6.96, 9.44, 6.58], [9.65, 1.28, 9.96], [0.08, 5.98, 5.1]], "O": [[3.66, 6.77, 6.24], [1.62, 2.05, 4.32], [8.24, 5.13, 10.61], [8.63, 4.08, 7.28], [5.35, 0.29, 1.96], [0.09, 8.47, 7.95], [7.32, 1.98, 1.76], [7.77, 5.95, 5.55], [3.24, 9.3, 6.87], [3.59, 1.67, 0.37], [9.13, 6.56, 7.72], [9.49, 9.09, 10.09], [6.95, 2.45, 4.36], [7.21, 10.63, 0.3], [8.52, 9.02, 7.36], [1.26, 1.88, 1.64], [5.08, 5.87, 0.27], [2.82, 3.14, 6.33], [0.35, 2.58, 7.51], [9.77, 2.95, 10.21], [9.14, 1.97, 5.74], [0.14, 4.52, 6.03], [9.56, 10.33, 4.9], [2.03, 6.62, 10.42], [7.43, 8.74, 4.83], [0.13, 0.24, 3.11], [3.7, 8.16, 1.3], [4.11, 10.41, 10.58], [7.22, 0.07, 5.44], [5.69, 8.31, 6.72], [7.76, 10.64, 2.86], [4.13, 5.36, 3.97], [4.16, 2.6, 4.16], [6.48, 10.49, 8.01], [4.05, 7.76, 8.76], [1.88, 5.12, 8.23], [5.45, 1.61, 9.23], [8.11, 0.95, 9.16], [1.0, 8.9, 2.27], [3.11, 3.99, 2.09], [1.13, 10.89, 6.47], [5.68, 3.95, 2.57], [10.26, 4.6, 1.25], [10.13, 0.41, 0.43], [9.47, 8.28, 3.17], [10.75, 0.3, 8.89], [6.62, 6.95, 2.62], [6.65, 5.64, 8.02], [1.36, 9.54, 10.42], [3.73, 7.73, 3.67], [6.78, 7.93, 10.06], [2.51, 1.07, 8.68], [2.09, 9.52, 4.48], [2.88, 10.61, 1.98], [10.03, 5.61, 3.71], [1.67, 6.36, 4.55], [10.42, 2.94, 3.29], [10.34, 7.57, 5.64], [6.75, 1.99, 7.02], [8.16, 4.26, 2.82], [10.8, 5.36, 9.83], [3.48, 0.58, 5.55], [1.92, 3.92, 10.55]], "Si": [[4.05, 0.2, 1.04], [7.57, 1.71, 5.66], [7.04, 3.1, 2.89], [8.09, 10.14, 4.33], [2.49, 10.31, 5.87], [3.0, 2.08, 5.17], [9.79, 4.32, 2.73], [4.2, 3.88, 3.24], [7.99, 5.53, 7.12], [9.77, 7.95, 7.21], [1.43, 5.25, 9.76], [9.73, 4.48, 10.67], [0.57, 1.81, 3.14], [4.21, 8.02, 7.17], [6.96, 0.38, 1.67], [6.69, 1.1, 8.37], [3.24, 6.58, 4.72]], "Zr": [[4.83, 6.57, 2.05], [7.71, 9.59, 9.66], [0.74, 10.67, 1.16], [8.15, 6.98, 3.89], [3.02, 8.27, 10.36], [6.62, 6.02, 9.95], [10.94, 9.24, 4.09]]}}, "density": {"method": "The volume that VASP's r²SCAN+rVV10 gave after the learned potential's quench.", "known_error": "It was 4% from the measured density (root mean square) in 45 oxide glasses and dense films.", "g_per_cm3": 3.0}, "thermal_conductivity": {"method": "Calculated by the harmonic theory of Allen and Feldman, in r²SCAN+rVV10 without spin, by our plane-wave PAW DFT code. That relaxed the cell's atoms again at its volume, to 0.003 eV/Å, and found its force constants by perturbation theory, at 500 eV and Γ. They were interpolated to 4×4×4 wavevectors, with the long-ranged forces of the Born charges. A mode's diffusivity sums its couplings to the others by the heat flux, and we gave that sum's delta function a Gaussian's standard deviation of 1.4 meV, which is four spacings of the lower half of the modes. The modes have Bose–Einstein statistics, and the structure is frozen at every temperature. Anharmonicity, the long free paths of sound waves, any electrons' heat and a film's interfaces are left out.", "known_error": "It usually reads low, and it failed its check on films. For about 55 bulk oxide glasses at room temperature, it gave a median 0.8 of the measured value, and 0.65 to 1.1 for eight in ten. About a quarter of those were measured as diffusivities, which we multiplied by our own heat capacities. For 19 oxide and nitride films the median was 0.8 too, but that range was 0.5 to 1.6, and it predicted the changes between one laboratory's films no better than assuming none. In–Zn and In–Ga–Zn oxides read 0.45 to 0.75, and no oxide of Hf or Zr could be checked. Other temperatures are nearly unchecked, and the cold values can be much lower still, as Si₃N₄'s was at 100 K.", "at_300_k_w_per_m_k": 0.877, "along_x_y_and_z_at_300_k_w_per_m_k": [0.87, 0.865, 0.897], "by_temperature_w_per_m_k": {"100 K": 0.435, "150 K": 0.606, "200 K": 0.727, "250 K": 0.813, "300 K": 0.877, "400 K": 0.964, "500 K": 1.02, "600 K": 1.05}}, "dielectric_response": {"method": "Perturbation theory in r²SCAN+rVV10 by our DFT code, on a shifted 2×2×2 mesh, with the ions' part from the harmonic modes at Γ. One soft mode can dominate that part in a cell.", "known_error": "These weren't themselves checked against measurements. In 356 oxide cells both constants were a median 2% above those of a method in VASP, whose static constant erred by about 25% against measured oxides. That one was 1.6 to 1.8 times too high for five of nine films with much La or Zr, and only 0.4 to 0.6 of the four highest measured constants, those of Nb₂O₅, SrTa₂O₆, LaLuO₃ and a bismuth borate.", "electronic_dielectric_constant": 2.69, "static_dielectric_constant": 6.63, "mean_born_charges_e": {"Al": 2.75, "O": -1.82, "Si": 3.32, "Zr": 4.44}}, "run_times": ["r²SCAN+rVV10 relaxation, perturbation theory with a field and Allen–Feldman sums in our DFT code (97 atoms): 378 s on 16 vCPUs (AMD EPYC)."]}